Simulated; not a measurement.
{"formula": "BaSnSi3O9", "space_group": "P-6c2", "property": "point defect", "of": {"defect": "Al on Sn's site"}, "method": {"name": "r²SCAN supercell at one k-point, searched from several starting structures in PBEsol, relaxed in VASP, given its energies by single points in our DFT code, corrected for its size, and set against HSE06's band edges", "program": "VASP 6.6.1 for the supercells' structures, with our DFT code for their energies, our DFT code for the band edges and the permittivity, and pydefect 0.10.1 for the correction", "known_error": "Twenty-four acceptors' levels were 0.26 eV from measured ones on average, and mostly too deep, and localised holes were up to 0.8 eV too deep; formation energies were 0.5 eV off for Schottky and Frenkel pairs, nearly all in halides, and a like calculation of neutral oxygen vacancies was 0.8 eV off. All those tests but the oxygen vacancies' had VASP's energies for the supercells, and not our DFT code's. The cells weren't relaxed again in our DFT code, which would usually change the energies only slightly. A capture's relaxation and emission peak are more sensitive to that."}, "notes": ["Charges from +1 to −1 were calculated, in a supercell of 84 atoms whose images lie 9.9 Å apart. There, at one mean-value k-point, away from Γ, VASP relaxed nine defect structures with PBEsol, and then, with r²SCAN, the best at each charge that the defect held. A relaxation stops, often at its first step in the second functional, once it is predicted to gain under 4 meV more in the first or 8 meV in the second, and that gain is counted. One that runs out of steps may have up to 50 meV left. The size correction (after Kumagai and Oba) uses a static permittivity of 7.2 to 8.1 by axis.", "The remaining notes are on the crystal's structure and ground state.", "The gap in r²SCAN is typically 20 to 30% too narrow, by our tests."], "caution": "Some of these results are doubtful; see the notes after them.", "values": {"host_band_gap_eV": 5.8, "stable_charges": [0, -1], "further_charges_may_be_stable": true, "transition_levels": [{"charges": "0/-1", "above_valence_band_eV": 1.87, "below_conduction_band_eV": 3.93, "kind": "hole localised at the defect"}], "formation_energy_with_fermi_level_at_valence_band_top_eV": {"0": 1.55, "-1": 3.42}, "formation_energy_with_fermi_level_in_mid_gap_eV": 0.52, "growth_for_these_energies": {"favours_the_defect": "most", "chemical_potentials_from_elements_at_0_K_eV": {"Al": -6.95, "Sn": -3.8}, "in_equilibrium_with": ["O₂ gas at 1000 K and 1 bar", "solid SiO₂ from the Materials Project", "solid BaSi₂O₅ from the Materials Project", "solid BaAl₂Si₂O₈ from the Materials Project"]}, "unpaired_electrons": {"0": 1, "-1": 0}, "capture_of_a_carrier": {"charge_before": 0, "captures": "electron", "zero_phonon_line_eV": 3.93, "relaxation_energy_eV": 1.33, "mean_phonon_energy_meV": 82, "huang_rhys_factor": 16.3, "classical_barrier_to_nonradiative_capture_eV": 1.26, "emission_peak_if_radiative_eV": 2.6, "emission_width_at_300_K_eV": 0.81}}, "structure": {"cell": {"a": 6.753, "c": 9.888}, "sites": [["Ba", "2a", 0, 0, 0], ["Sn", "2c", "1/3", "2/3", 0], ["Si", "6k", 0.4479, 0.0503, 0.25], ["O", "6k", 0.4173, 0.2774, 0.25], ["O", "12l", 0.0873, 0.41, 0.1144]], "relaxed_in": "r²SCAN", "starting_structure": "a measured one from the Crystallography Open Database"}, "ground_state": {"method": "r²SCAN", "program": "our DFT code", "energy_above_hull_meV_per_atom": 0, "magnetic_order": "none"}, "notes_on_the_results": {"notes": ["Aligned by the mean electrostatic potential, HSE06's valence-band top lies 0.86 eV below r²SCAN's, and its conduction-band bottom 0.29 eV above r²SCAN's, whose gap is 4.65 eV with the supercell's settings. These values leave out spin–orbit coupling, which hardly changes the ground state's gap. Unless it is said below, a deep level stays put while those edges move, so its depth changes by that edge's shift.", "The formation energies and levels are from single points in our DFT code with r²SCAN, at the same k-point, on the structures that VASP relaxed: the perfect cell's and the defect's at charges of +1, 0 and −1, and also as the trapped hole distorts it. The elements' energies are our DFT code's too, as the chemical potentials are. The structures, the spins, the orbitals that decide which states count and the relaxation that follows a capture are VASP's. So are r²SCAN's own gap and band edges above, and the energy by which the perfect crystal traps a carrier, which therefore compares only roughly with the energies here.", "At the level (0/−1) the hole is localised on a single O (one with 1 Al, 1 Ba and 1 Si neighbours). Its energy is taken from the orbital that it empties, in the distorted cell with that orbital filled, since r²SCAN would spread it out, and moves with the valence-band top from r²SCAN to HSE06. It isn't known whether the defect can turn positive, since no starting structure put a second hole into the first one's distortion.", "At a charge of −1, it has 6 O at 1.91 Å, where Sn had 6 O at 2.04 Å. At a charge of 0 the defect has the localised hole. 76% of its orbital is on one O, with 13% in all on two more O nearby. The first O's bond to Si, of 1.59 Å, lengthens by 0.08 Å, its bond to Al, of 1.91 Å, lengthens by 0.14 Å, and its bond to Ba, of 2.71 Å, lengthens by 0.23 Å.", "At a charge of 0 the defect can capture an electron from the conduction-band bottom, which frees 3.93 eV. The atoms then move, by 3.0 amu^½ Å in mass-weighted distance, and give 1.33 eV to phonons, so the emission peaks at 2.60 eV. Of that relaxation, 0.42 eV is the correction for the cell's size, mostly for the ions' polarisation beyond it. The motion and its forces are only those within the cell. By the forces that set off that motion, the phonons' mean energy is 82 meV, and so the Huang–Rhys factor is 16. That makes the band 0.78 eV wide at half its height in the cold, and 0.81 eV at 300 K. The two states' parabolas cross 1.3 eV up, which is the classical barrier to capture without light. Any error in HSE06's gap passes into these energies. Stiff modes rule the phonons' mean energy, so the Huang–Rhys factor is a lower bound. The electron is taken from its band's edge, though by this method it first traps itself in this crystal, by 0.31 eV, which would lower the zero-phonon line by as much. In our tests in GaN, this method's emission peaks were 0.15 to 0.9 eV too low.", "At a charge of +1, r²SCAN's own state would be stable. It is left out, since this method can't put a further hole's energy on the same footing as the trapped first one's, so the defect may well turn positive.", "These further numbers aren't settled. A state at a charge of +1 isn't counted, since this method can't put a further, loosely held hole on the same footing as the trapped first one. If it is counted, then by r²SCAN's own states, at +1, 0 and −1, without the trapped one, (+1/0) lies 0.82 eV above the valence-band top.", "By this method a hole also traps itself in the perfect crystal, by 0.74 eV, so no more than the rest of its depth binds it to the defect.", "O₂ is taken as no richer than at 1000 K and 1 bar, and all else is at 0 K. With the Fermi level less than 2.38 eV below the conduction-band bottom its energy is below zero, so it would form until it had pushed the Fermi level back.", "Only the nearest neighbours are listed, so longer bonds may be left out. HSE06 often makes so wide a gap too narrow, by a few tenths of an eV or, in the widest, by over 2 eV, so levels may lie further from one edge or both than is given, and one just inside the true gap may be missed. The edges' error also passes into the formation energies of charged states, and of those with a shallow or localised carrier."]}, "run_times": {"this_property": ["Our DFT code, r²SCAN single point (28 atoms, 48 k-points): 6 s on 16 vCPUs (AMD EPYC).", "Our DFT code, r²SCAN single point, 5 runs (84 atoms, 1 k-point): from 24 s to 73 s (spin-polarised) on 4 vCPUs (Intel Xeon), summing to 3.7 min.", "Our DFT code, HSE06 single point with band energies (28 atoms, 18 k-points, bands at 1 k-point): 85 s on 16 vCPUs (AMD EPYC).", "Our DFT code, r²SCAN single point with band energies, 2 runs (28 atoms, 75 k-points): 21 s (bands at 4 k-points) and 54 s (bands at 13 k-points) on 4 vCPUs.", "Our DFT code, r²SCAN DFPT Γ-point phonons, permittivity and Born charges with their ground state (28 atoms, 48 k-points, further k-points of its own for the field's response): 3.0 min on 4 vCPUs (AMD EPYC 9R45).", "pydefect, finite-size charge corrections, 15 runs: 3 to 4 s each on 4 vCPUs (AMD EPYC), summing to 46 s.", "Its runs, timed or not, include those on the perfect crystal, and any on an element, but not those behind its hull of competing phases."]}}